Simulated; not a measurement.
{"formula": "K2PmHoTe4", "space_group": "P2/m", "property": "refractive index and optical absorption", "method": {"name": "r²SCAN+rVV10 by independent particles, moved to HSE06's gap, without excitons, local fields, phonons or spin–orbit coupling", "program": "our DFT code", "known_error": "We have no test with 4f electrons held in the core, and in our tests on 54 other crystals with direct gaps over 1.2 eV, it missed the refractive index measured below the gap by 3% on average."}, "notes": ["If p, d or f levels of Te form a band edge, spin–orbit coupling mixes them, which can brighten a weak or forbidden transition, though not one that parity forbids, and can shrink the spread between polarisations. The 4f electrons of Pm and Ho are held in the core, so every transition from or to them is missing, and the real crystal can absorb light below these onsets.", "The onsets share the error of HSE06's gap. In our tests on six semiconductors with 4f electrons in the core, HSE06's gap was narrower than the measured one, mostly an edge of absorption, by 0.35 eV on average and by up to 0.6.", "The remaining notes are on the crystal's structure and ground state.", "Pm and Ho are calculated as trivalent, with their 4f electrons held in the core, so those moments and levels are left out. Their PAW files are pslibrary's, regenerated with an added f projector that was set by agreement with VASP.", "The gap in r²SCAN+rVV10 is typically 20 to 30% too narrow, by our tests.", "With spin–orbit coupling a gap in r²SCAN+rVV10 is usually too narrow, so it needn't be nearer the real one than the gap without.", "The ground state's values with spin–orbit coupling are our DFT code's without it, plus the changes that VASP finds in r²SCAN, since our DFT code can't add it with our PAW files that hold 4f electrons in the core."], "caution": "Some of these results are doubtful; see the notes after them.", "values": {"refractive_index_at_long_wavelengths": 2.51, "electronic_permittivity": 6.31, "refractive_index_at_589_nm": 2.84, "refractive_index_at_589_nm_by_polarisation": {"perpendicular to the ab plane": 2.61, "along a": 2.95, "along b": 2.95}, "birefringence_at_long_wavelengths": 0.184, "birefringence_at_589_nm": 0.344, "abbe_number": null, "onset_of_direct_absorption_at_1_per_μm_eV": 2.71, "onset_above_band_gap_eV": 0.85, "onset_of_direct_absorption_at_10_per_μm_eV": 2.84, "direct_absorption_at_589_nm_per_μm": 0.094, "efficiency_of_an_ideal_solar_cell_0.5_μm_thick_by_direct_absorption_percent": 8.5}, "structure": {"cell": {"a": 7.789, "b": 4.494, "c": 8.511, "beta": 107.75}, "sites": [["K", "1a", 0, 0, 0], ["K", "1e", 0.5, 0.5, 0], ["Pm", "1f", 0, 0.5, 0.5], ["Ho", "1g", 0.5, 0, 0.5], ["Te", "2m", 0.2449, 0, 0.7153], ["Te", "2n", 0.269, 0.5, 0.2881]], "relaxed_in": "r²SCAN+rVV10", "starting_structure": "a calculated one from the Alexandria database"}, "ground_state": {"method": "r²SCAN+rVV10", "program": "our DFT code", "energy_above_hull_meV_per_atom": 3, "magnetic_order_without_4f_moments": "none"}, "notes_on_the_results": {"notes": ["Every transition is moved up by 0.36 eV, which makes the least direct gap 1.87 eV, as in HSE06. That is also its band gap, to within 0.02 eV.", "The transition across r²SCAN+rVV10's least direct gap, at Γ, is weak: its Kane energy 2|p|²/m is 0.05 eV, as a mean over polarisations. That is summed over the 2 transitions within about 0.03 eV of the lowest. The first transition at that point whose mean Kane energy is 1 eV or more lies 0.92 eV higher.", "Direct absorption that is under 1 per μm, but can still matter in a thick piece, begins at the least direct gap of 1.87 eV.", "Some polarisation reaches 1 per μm at 2.65 eV, and at 2.82 eV all of them do, a spread of 0.17 eV. The first polarisation lies along b and the last nearly perpendicular to the ab plane, 90° apart.", "Up to 9 eV, the mean ε₂, smoothed by 0.1 eV, has peaks of 12 at 3.1 eV, 9.4 at 5.3 eV and 8.6 at 6.4 eV.", "Light of 589 nm lies above the direct gap, so the index there is the real part of a complex one, which we haven't tested and which can change fast with the wavelength. The mean index rises by 0.4282 from 656 to 486 nm, for an Abbe number of 4.3, which doesn't count, since the crystal absorbs at or near those wavelengths.", "Sunlight (AM1.5G) offers 18.0 mA/cm² above the band gap of 1.86 eV, of which a film 500 nm thick on a mirror, with no reflection at its front, absorbs 6.0. With only the radiative loss of a perfect absorber with that gap, a film's efficiency would be 8.5%.", "Spin–orbit coupling, which is left out, narrows the least direct gap by an estimated 0.30 eV, and may move the onsets by as much. The absorption at 589 nm could then be much stronger. A solar cell's efficiency could be far from this one.", "The remaining notes are on the crystal's structure and ground state.", "The ground state's band edges weren't searched for again with spin–orbit coupling, so its gap with that may be too wide."]}, "run_times": {"this_property": ["Our DFT code, HSE06 single point with band energies (8 atoms, 45 k-points, bands at 4 k-points): 1.9 min on 16 vCPUs (Intel Xeon).", "Our DFT code, r²SCAN+rVV10 single point with independent-particle optics (8 atoms, 60 k-points, 30-point k-mesh for the optics, 111 bands, k·p interpolation between the k-points): 60 s on 4 vCPUs (Intel Xeon).", "Our DFT code, r²SCAN+rVV10 single point with independent-particle optics (8 atoms, 60 k-points, 1 k-point for the optics, 27 empty bands): 34 s on 4 vCPUs (Intel Xeon).", "Together these used 36 vCPU-minutes."]}}